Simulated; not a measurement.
{"formula": "HfZr2N3", "space_group": "Immm", "property": "optical response and colour of a metal", "method": {"name": "r²SCAN", "program": "dft", "known_error": "In our tests on 21 metals, its reflectance near 633 nm missed the measured one by 4 percentage points in the median, but by 19 to 28 in copper, TiN and AuAl₂, and in an earlier test by 38 in VN."}, "notes": ["The spectrum is that of independent particles, without local fields or spin–orbit coupling. The free electrons' damping isn't calculated, but taken as 0.1 eV. The transitions between bands are smeared by 0.1 eV, and their lifetimes, which would smooth peaks and dips, are left out.", "A reflectance is a flat surface's at normal incidence, and the colour is that of its mirror reflection in daylight. They and ε are means over polarisations. The film is free-standing and has that mean ε, and the sunlight is AM1.5G. The sphere is far smaller than the wavelength, and a value for a range is a mean over photon energy.", "The lowest plasmon is taken as the first energy at which ε₁ rises through zero with an ε₂ under 2, or under 5 if that zero is sharp. The strongest peak of energy loss can lie far higher."], "structure": {"cell": {"a": 3.225, "b": 4.563, "c": 9.709}, "sites": [["Hf", "2a", 0, 0, 0], ["Zr", "4i", 0, 0, 0.3315], ["N", "2d", 0.5, 0, 0.5], ["N", "4j", 0.5, 0, 0.1608]], "relaxed_in": "r²SCAN", "starting_structure": "a calculated one from the Alexandria database"}, "values": {"unscreened_plasma_energy_of_free_electrons_eV": 8.14, "least_unscreened_plasma_energy_over_polarisations_eV": 7.21, "polarisation_of_plasmon_and_onset": "along b", "lowest_plasmon_eV": 3.35, "interband_onset_eV": null, "width_of_clear_window_above_plasmon_eV": 0.24, "reflectance_percent": {"450 nm": 81, "550 nm": 92, "633 nm": 94, "650 nm": 94}, "permittivity_at_633_nm": {"ε1": -15, "ε2": 2.1}, "interband_ε2": {"0.5 eV": 63, "0.75 eV": 27, "1 eV": 8.7, "1.25 eV": 4.1, "1.5 eV": 2.5, "2 eV": 1.2, "3 eV": 0.8, "5 eV": 3.0}, "plasmonic_quality_−ε1/ε2_at_633_nm": 7.4, "colour_CIELAB": {"L*": 97, "a*": -2, "b*": 7, "C*": 8}, "sunlight_absorbed_by_an_opaque_piece_percent": 11, "daylight_through_a_10_nm_film_percent": 62, "width_of_hyperbolic_range_eV": 0.0, "absorption_of_a_small_sphere_in_water_um2_per_um3": {"400 to 700 nm": 69, "700 to 1350 nm": 0.74}, "mean_interband_ε2_from_800_to_2500_nm": 19}, "ground_state": {"method": "r²SCAN", "program": "dft", "energy_above_hull_meV_per_atom": 40, "magnetic_order": "none"}, "notes_on_the_results": {"notes": ["The free electrons' plasma energy is 8.14 eV (8.2 along a, 8.9 along b and 7.2 along c). The plasmon is given for light polarised along b, where the crystal conducts best. With the transitions between bands, the lowest plasmon lies at 3.35 eV, where that polarisation's ε₁ rises through zero and ε₂, with the free electrons' part, is 1.0. By axis, the lowest plasmons are: 3.36 eV along a, 3.35 eV along b and 3.37 eV along c.", "For light polarised along b, the ε₂ of the transitions between bands is already over 1 at 0.3 eV, the lowest energy that is looked at, so no onset is given. But it falls under 1 higher up. Counting only energies below 5 eV, it stays there longest from 1.04 eV, and that stretch ends at 3.59 eV. It stays under 1 from the plasmon up to 3.59 eV, which is a clear window of 0.24 eV.", "At 633 nm, depending on the polarisation, it reflects 93% along a, 95% along b and 92% along c, a contrast of 3 points.", "Between 0.5 and 5 eV, a small sphere of it in water absorbs with its most prominent peak at 2.83 eV, where its cross-section for each volume is 281 μm² per μm³ and ε is −3.5 + 0.89i. The sphere's plasmon needs ε₁ near −3.5 and a small ε₂."]}, "run_times": {"this_property": ["r²SCAN single point with independent-particle optics (6 atoms, 960 k-points, 39 empty bands): 38 min on 4 vCPUs (AMD EPYC)."]}}